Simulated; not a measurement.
{"step": "SiHCl3* → SiCl3* + H*", "covered_by": "CO*, 4 in the cell, or 3.0 a nm²", "face": "Mo₃Si(110)", "about": "Part of a network of reactions for the thermal atomic layer deposition of Mo3Si on itself. The slab was cut from the crystal at rev-vdW-DF2's lattice (a = 4.891 Å), and is 6.7 Å thick, with its lowest 44% of atoms held and Si outermost. In rev-vdW-DF2 it had the lowest surface energy of 15 endings of 5 low-index faces that aren't polar, each in its smallest cell, at chemical potentials midway between those of the film's equilibria with its two neighbouring solids. In rev-vdW-DF2's tests of this slab with Cl, CO and an adatom, a finer k-mesh than the energies' moved an energy of adsorption by up to 0.008 eV (0.5%), a wider cell (where the site was the same) by 0.005 eV (0.3%), and more held layers by 0.05 eV (3.1%), where the percentages are of those energies' mean size.", "method": "Plane-wave PAW DFT in our DFT code. rev-vdW-DF2 made the structures and vibrations, from starts that learned potentials proposed, and r²SCAN+rVV10, optB88-vdW and RPBE are single points on those structures. optB88-vdW is close kin to rev-vdW-DF2, so their agreement shows little. RPBE has no dispersion, so it binds large fragments too weakly, to the slab and to each other. A star marks what is adsorbed. Energies are electronic, with no zero-point energy unless they say so. PET-MAD ran with D3 dispersion. The slab is Mo48Si24, with its lowest 32 atoms held, in a cell of 1.35 nm² by 25 Å, with a dipole correction. Its k-mesh is 2×2 shifted for structures and 3×3 shifted for energies, which are extrapolated from a Gaussian smearing of 0.2 eV. Each energy had a search for lower electronic states. rev-vdW-DF2's also tested for a magnet, and the other methods have spin only where it found one. In a bond or a structure the slab's atoms are marked (s) and the layer's (l), and z is from the slab's highest atom under the layer alone. Atoms count as bonded within 1.22 times the sum of their covalent radii plus 0.1 Å, and hollows of different stacking aren't told apart. Wavenumbers are with the slab held still, so by the reduced mass the stretch of a bond to one of its atoms is too low, by up to about half where that atom is much the lighter. The layer is held still too, so the stretch of a heavy atom's bond to one of its light atoms can be several times too low. The layer's copies are spectators, and whatever the equation names is added to them. Every structure has that same count, which stay whole on the slab but are arranged anew, and its energy is taken against the layer alone, as its own search arranged it, which needn't be the lowest way. What is added can squeeze the spectators into the rest of a small cell, which can cost more than on a wide face at this coverage. Only a metal atom that is added, bare or in a complex, may bond to spectators, and not if one of its ligands is their like. Any other bond to one counts as another species, and so as another step. Whether such a layer would form, or last at a process's temperature, isn't tested here. Each reactant and product is at its lowest found, in a cell of its own with the whole layer. But SiHCl3* was sought by landing the free molecule, so a lower form may lie behind a barrier. A path may pass through such a form, and the values still count from the given one.", "the_layer_alone_in_rev-vdW-DF2": {"copies_by_their_bonds": {"C to 1 Mo": 4}}, "search": "The learned potential PET-MAD began 18 scans and 40 guesses with the bonds half made, tried tops in 176 further arrangements of the spectators, and refined the lowest. DFT tried 3 of its lowest paths, and a lower one may exist. Moves between sites, of the spectators too, are taken to be faster than the step.", "known_errors": ["Against 15 barriers of small molecules on Ru, Rh, Ir and NiAl, derived from measurements (three are those of functionals that match molecular beams, one of them RPBE), the mean absolute error was 0.41 eV (46% of the mean size) in rev-vdW-DF2, 0.50 (55%) in r²SCAN+rVV10, 0.35 (39%) in optB88-vdW and 0.16 (18%) in RPBE. On average rev-vdW-DF2 put the 7 from the gas 0.56 eV (77%) too low, the 5 splittings on the surface 0.29 eV (31%) too low and the 3 recombinations 0.28 eV (22%) too high. In rev-vdW-DF2, 29 differences between them of over 0.2 eV (0.87 on average) were 58% off, and 86% had the right sign. So rev-vdW-DF2 missed our pass mark (0.2 eV and 25%, with differences under 50% off and 85% right in sign). RPBE met it. Trends between faces are barely tested. No measured case had a halogen, a precursor or a large ligand, or was on Mo or a silicide.", "That check is of clean faces. Among spectators only two values were checked, water's binding among O on Ru and CO's barrier to burning among O on Rh (with 0.44 of a layer, against the measured 0.5), and the mean absolute error was 0.18 eV (20% of the mean size) in rev-vdW-DF2, 0.33 (37%) in r²SCAN+rVV10, 0.18 (21%) in optB88-vdW and 0.27 (30%) in RPBE. These are too few for a pass.", "A lower arrangement may exist. A fragment that is no step's reactant has seldom had such a start.", "Of 161 random states and tops on covered faces, a search twice as long from another seed found one lower by over 0.1 eV for 29 (18%), by 1.12 eV at most, and only a higher one for 25. It found one for 1 of the 2 that had none.", "In 14 random cases with no spin in the narrower cells, VASP's r²SCAN+rVV10 gave the saddles' heights over their two ends within 0.008 eV of this program's on average (1.0% of their mean size), and 0.04 eV at worst."], "outcome": "The top is a saddle that was converged on DFT's forces, with a negative curvature along its mode. DFT relaxations from its two sides gave the structures before and after it. Those could stop at 0.05 eV/Å, so either may be a shelf and no true minimum.", "top_above_the_reactants_eV": {"covered": {"rev-vdW-DF2": 0.09, "r²SCAN+rVV10": 0.08, "optB88-vdW": 0.13, "RPBE": 0.28, "range": "0.20 eV, 138% of their mean size (0.05 eV without RPBE)"}, "clean": {"rev-vdW-DF2": -0.01, "r²SCAN+rVV10": -0.01, "optB88-vdW": 0.02, "RPBE": 0.09}}, "top_above_the_free_molecule_eV": {"covered": {"rev-vdW-DF2": -0.47, "r²SCAN+rVV10": -0.5, "optB88-vdW": -0.52, "RPBE": 0.52, "range": "1.04 eV, 207% of their mean size (0.05 eV without RPBE)", "signs": "differ, but only by RPBE's"}, "clean": {"rev-vdW-DF2": -0.49, "r²SCAN+rVV10": -0.53, "optB88-vdW": -0.54, "RPBE": 0.29}}, "rise_of_the_top_from_the_clean_face_eV": {"rev-vdW-DF2": 0.02, "r²SCAN+rVV10": 0.02, "optB88-vdW": 0.02, "RPBE": 0.23, "range": "0.21 eV, of values near zero (0.00 eV without RPBE)", "signs": "too near zero to tell"}, "rates": {"about": "By transition-state theory, at kT/h over the highest in free energy of the top and the two sides, with no tunnelling, diffusion or count of equivalent paths. Where two fragments meet, a constant is per site, and is to be multiplied by both coverages. The adsorbate's atoms vibrate harmonically on a rigid slab, with imaginary modes and those under 50 cm⁻¹ raised to that, which understates the entropy of what is loosely bound. They leave out the layer's own vibrations and the entropy of its arrangements. The products apart have no energy here, so no rise to them is counted.", "°C": [200, 300, 400], "forward": {"rev-vdW-DF2_zero_point_change_to_the_top_eV": -0.02, "rev-vdW-DF2_prefactor_over_the_top_at_300_°C_per_s": "1.2e+12", "log10_rate_constant_per_s": {"rev-vdW-DF2": [11.3, 11.5, 11.6], "r²SCAN+rVV10": [11.4, 11.5, 11.6], "optB88-vdW": [10.8, 11.1, 11.2], "RPBE": [9.3, 9.8, 10.1], "range": [2.1, 1.7, 1.5], "range_without_RPBE": [0.6, 0.4, 0.4]}}, "from_the_gas": {"about": "Of an ideal gas that is trapped at every collision, and then either leaves or takes this step, on 15 sites a nm². It assumes a free way to where the path begins, which may be a ready hole in the layer, so the real chance may be orders of magnitude lower.", "collisions_per_site_and_s_at_10_Pa": [6900.0, 6300.0, 5800.0], "log10_chance_per_collision_if_the_way_in_is_free": {"rev-vdW-DF2": [-0.1, -0.3, -0.6], "r²SCAN+rVV10": [0.0, -0.2, -0.4], "optB88-vdW": [0.0, -0.1, -0.3], "RPBE": [-9.8, -8.7, -7.8], "range": [9.8, 8.6, 7.5], "range_without_RPBE": [0.1, 0.2, 0.3]}}}, "in_rev-vdW-DF2": {"apart": {"SiHCl3*": "H to 1 Mo", "H*": "H to 3 Mo"}, "along_the_path": {"before": {"eV_against_the_top_on_the_structures_mesh": -0.08, "parting_Si2–H3_Å": 1.51, "bonded": "H to 1 Mo"}, "top": {"eV_against_the_top_on_the_structures_mesh": 0.0, "parting_Si2–H3_Å": 1.58, "bonded": "Si to 1 Mo; H to 1 Mo"}, "after": {"eV_against_the_top_on_the_structures_mesh": -0.62, "parting_Si2–H3_Å": 2.39, "bonded": "Si to 1 Mo and 1 Si; H to 1 Mo and 1 Si; Cl to 1 Mo"}}, "at_the_top": {"bonds_to_the_slab_Å": {"Si2–Mo(s)": [3.04], "H3–Mo(s)": [1.85]}, "own_bonds_Å": {"Cl1–Si2": 2.06, "Si2–H3": 1.58, "Si2–Cl4": 2.05, "Si2–Cl5": 2.05}, "bader_charge_e": -0.11, "bader_charges_e": {"Cl1": -0.7, "Si2": 2.65, "H3": -0.61, "Cl4": -0.72, "Cl5": -0.73}, "work_function_eV": {"the_layer_alone": 5.27, "with_it": 5.2}, "wavenumbers_cm-1": "69i 17 33 47 95 101 164 166 201 303 409 540 562 1059 1802", "to_the_nearest_spectators_Å": ["Cl4–O(l) 3.25", "Cl1–O(l) 3.33", "Cl1–O(l) 3.99"], "structure_Å": "Cl1 0.00 0.00 3.85; Si2 1.14 -1.09 2.52; H3 0.26 -0.57 1.32; Cl4 3.06 -0.46 2.85; Cl5 0.96 -3.07 3.04; Mo(s) 0.58 -0.94 -0.47; O(l) 5.46 1.73 2.73; O(l) -2.80 -1.40 2.72; O(l) -3.33 1.90 2.74"}}, "notes": ["On the clean face, the saddle's mode hardly changes the reacting Si–H distance, so it's mainly another motion, such as a turn, a slide or an approach to the slab.", "In RPBE the reactant lies above the free molecule at this structure, so barriers and rates from that state mean little there."], "doubts": ["The barrier to getting through the layer from the gas has no estimate here, and may be what limits this step."], "run_times": ["a search for a fragment's layers with the learned potential PET-MAD (112 atoms): 2,717 s on 16 vCPUs (AMD EPYC).", "anneals by molecular dynamics, and relaxations with a learned potential, and not DFT (80 atoms): 145 s on one shared H100.", "relaxations with a learned potential, and not DFT (80 atoms): 2 s on one shared H100.", "rev-vdW-DF2 relaxation of a slab in our DFT code, 4 runs (80 atoms): 59 to 157 s each on 16 vCPUs (AMD EPYC).", "rev-vdW-DF2 single point on a slab in our DFT code, with a search for lower electronic states, 4 runs (80 to 85 atoms): 67 to 487 s each on 16 vCPUs (AMD EPYC, Intel Xeon).", "a search for a fragment's poses with the learned potential PET-MAD (77 atoms): 608 s on 16 vCPUs (AMD EPYC).", "a search for a step's saddles with the learned potential PET-MAD, 2 runs (77 to 85 atoms): 892 to 1,961 s each on 16 vCPUs (AMD EPYC).", "a search for a fragment's poses among spectators with the learned potential PET-MAD (85 atoms): 254 s on 16 vCPUs (AMD EPYC).", "rev-vdW-DF2 search for a saddle and its ends in our DFT code, with the learned potential PET-MAD choosing the steps (85 atoms): 1,239 s on 16 vCPUs (AMD EPYC).", "r²SCAN+rVV10 single point on a slab in our DFT code, with a search for lower electronic states, 2 runs (80 to 85 atoms): 138 to 205 s each on 16 vCPUs (AMD EPYC).", "optB88-vdW single point on a slab in our DFT code, with a search for lower electronic states, 2 runs (80 to 85 atoms): 58 to 71 s each on 16 vCPUs (AMD EPYC).", "RPBE single point on a slab in our DFT code, with a search for lower electronic states, 2 runs (80 to 85 atoms): 67 to 79 s each on 16 vCPUs (Intel Xeon).", "rev-vdW-DF2 force constants of an adsorbate by finite differences in our DFT code (85 atoms): 422 s on 16 vCPUs (AMD EPYC)."]}